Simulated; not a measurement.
{"formula": "Mg2Sn2As3P", "space_group": "C2", "property": "refractive index and optical absorption", "method": {"name": "r²SCAN+rVV10 by independent particles, moved to HSE06's gap, without excitons, local fields, phonons or spin–orbit coupling", "program": "dft", "known_error": "In our tests on 54 crystals with direct gaps over 1.2 eV, it missed the refractive index measured below the gap by 3% on average, while Abbe numbers were about a quarter too high, and absorption near the edge was often only half the measured."}, "notes": ["The onsets share the error of HSE06's gap. In our tests on 150 semiconductors to which it gave 1 to 4 eV, HSE06 missed the measured gap by 0.3 eV on average, and was up to about 1 eV too narrow in ionic ones.", "The remaining notes are on the crystal's structure and ground state.", "The gap in r²SCAN+rVV10 is typically 20 to 30% too narrow, by our tests."], "caution": "Some of these results are doubtful; see the notes after them.", "structure": {"cell": {"a": 13.185, "b": 6.045, "c": 6.005, "beta": 116.86}, "sites": [["Mg", "4c", 0.121, 0, 0.863], ["Sn", "4c", 0.1242, 0.5104, 0.3778], ["As", "2a", 0, 0.2578, 0], ["As", "4c", 0.2502, 0.2578, 0.7532], ["P", "2b", 0, 0.7495, 0.5]], "relaxed_in": "r²SCAN+rVV10", "starting_structure": "a calculated one from the Open Quantum Materials Database"}, "values": {"refractive_index_at_long_wavelengths": 3.03, "electronic_permittivity": 9.17, "refractive_index_at_589_nm": 3.62, "refractive_index_at_589_nm_by_polarisation": {"along b": 3.59, "at 13° from c": 3.6, "at 14° from a": 3.67}, "birefringence_at_long_wavelengths": 0.047, "birefringence_at_589_nm": 0.089, "abbe_number": null, "onset_of_direct_absorption_at_1_per_μm_eV": 1.61, "onset_above_band_gap_eV": 0.12, "onset_of_direct_absorption_at_10_per_μm_eV": 2.4, "direct_absorption_at_589_nm_per_μm": 5.1, "efficiency_of_an_ideal_solar_cell_0.5_μm_thick_by_direct_absorption_percent": 28.2}, "ground_state": {"method": "r²SCAN+rVV10", "program": "dft", "energy_above_hull_meV_per_atom": 2, "magnetic_order": "none"}, "notes_on_the_results": {"notes": ["Every transition is moved up by 0.30 eV, which makes the least direct gap 1.49 eV, as in HSE06. That is also its band gap.", "The transition across r²SCAN+rVV10's least direct gap, at Γ, is allowed: its Kane energy 2|p|²/m is 3.8 eV, as a mean over polarisations. Another strong transition lies only 0.11 eV higher, and isn't counted.", "Some polarisation reaches 1 per μm at 1.52 eV, and at 1.63 eV all of them do, a spread of 0.11 eV.", "Up to 8 eV, the mean ε₂, smoothed, has peaks of 11 at 2.8 eV and 15 at 4.6 eV.", "Light of 589 nm lies above the direct gap, so the index there is the real part of a complex one, which we haven't tested and which can change fast with the wavelength. The mean index rises by 0.7334 from 656 to 486 nm, for an Abbe number of 3.6, which doesn't count, since the crystal absorbs at or near those wavelengths.", "Sunlight (AM1.5G) offers 29.4 mA/cm² above the band gap of 1.49 eV, of which a film 500 nm thick on a mirror, with no reflection at its front, absorbs 25.8. With only the radiative loss of a perfect absorber with that gap, a film's efficiency would be 28.2%.", "Spin–orbit coupling, which is left out, narrows the least direct gap by 0.07 eV, and may move the onsets by as much."]}, "run_times": {"this_property": ["HSE06 single point with band energies (8 atoms, 75 k-points, bands at 3 k-points): 60 s on 16 vCPUs (AMD EPYC).", "r²SCAN+rVV10 single point with independent-particle optics, 2 runs (8 atoms, 75 k-points): 29 s (1 k-point for the optics, 13 empty bands) and 3.9 min (39 empty bands) on 4 vCPUs (AMD EPYC).", "Together these used 34 vCPU-minutes."]}}